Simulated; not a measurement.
{"material": "YGa on GaAs(110)", "family": "metallic compounds on III–V and II–VI semiconductors", "design": {"semiconductor": "GaAs", "face": "(110)", "contact": "YGa"}, "name": "YGa on GaAs(110)", "semiconductor": "GaAs", "semiconductor_face": "(110)", "contact": "YGa", "contact_structure": "relaxed from COD 2310244", "contact_space_group": "Cmcm", "spin": "none, so any magnetic order is left out", "terminating_element": null, "segregated_element": null, "method": "Periodic cells of alternating semiconductor and contact, each with two interfaces and its own orientation of the contact, which takes the strain. The learned potential PET-MAD chose each cell's endings and arrangement. Our DFT code then relaxed all but the semiconductor's middle in r²SCAN (PAW, 480 eV). A barrier joins r²SCAN's Fermi level to the bulk's HSE06 band edges through the electrostatic potential in that middle, with spin–orbit coupling in the valence edge. It and the interface energy are means of the cell's two interfaces. The interface energy is against the bulk semiconductor and the strained contact, whose strain energy is the learned potential's, at the chemical potentials given, which are in the middle of any range that is left free, and against the pure element for any added atoms. That with no reservoir has each cell at the potentials that favour it least, of those that the two crystals allow. A relaxation has settled once its forces are under 0.12 eV/Å and the next step promises under 0.03 eV, or once they are under 0.35 eV/Å and two steps have gained under 0.03 eV.", "check_against_measurements": {"summary": "This method failed its comparison with measurements on such contacts. Against 47 published barriers of cleanly laid contacts on III–V crystals, nearly all pure metals and two on an antimony-covered face, it was 0.30 eV off (root mean square), and 0.19 eV too low on average. The difference between two contacts on one crystal was 0.22 eV off, which is worse than the 0.17 eV of predicting none, though the difference between two semiconductors under one metal did beat that. These compounds, the ordered alloys and interface energies are unchecked. So these values are this method's, and aren't known to be a real contact's.", "properties": {}}, "notes": ["arsenic's chemical potential is against its layers as r²SCAN relaxed them, which lie much further apart than in grey arsenic", "every interface is clean and at 0 K; the search lets the outer 3 to 4 Å of each crystal mix, which for a reactive metal can take up most or all of the contact, as that may be only 11 Å thick", "the search is short and can miss the lowest arrangement, and the barriers have no image lowering or band bending", "the k-mesh is shifted to leave out the zone's centre, so states at a band's very edge aren't sampled; a negative barrier means that the Fermi level lies in the band, and its size is rough", "VASP supplied the band edges' small steps from the k-mesh to the true extrema, and the spin–orbit shift"], "caution": "Some of these results are doubtful; see the notes after them.", "electron_barrier_eV": 0.22, "hole_barrier_eV": 1.01, "hse06_band_gap_eV": 1.23, "interface_energy_J_per_m2": -0.56, "interface_energy_with_no_reservoir_J_per_m2": 0.13, "values_are": "means over the cells", "cells_without_a_result": 0, "barrier_standard_error_eV": 0.27, "barrier_standard_error_is": "from these cells' scatter", "chemical_potentials_against_the_elements_eV": {"Ga": -0.45, "As": -0.45, "Y": -1.1}, "cells": [{"contact_face": "(110)", "contact_strains_percent": [-1.4, -2.9], "area_angstrom2": 45.5, "formula": "As26Ga34Y18", "electron_barrier_eV": -0.05, "hole_barrier_eV": 1.28, "interface_energy_J_per_m2": -0.6, "rough_electron_barriers_at_the_semiconductors_upper_and_lower_faces_from_the_field_in_its_middle_eV": [-0.35, 0.25], "depth_of_the_deepest_atom_whose_bonding_differs_from_the_bulks_angstrom": 4.0, "k_mesh": [4, 4, 1], "largest_force_eV_per_angstrom": 0.082, "relaxation_settled": true, "thickest_mixed_layer_angstrom": 2.0, "contact_atoms": 30, "contact_atoms_over_3.6_angstrom_from_the_semiconductors": 20, "structure_from_the_learned_potential": {"lattice_angstrom": [[4.01, 5.671, 0.0], [-4.01, 5.671, 0.0], [1.994, 1.708, 39.223]], "species": ["Ga", "Ga", "Ga", "Ga", "Y", "Y", "Y", "Y", "As", "As", "As", "As", "Ga", "Y", "Ga", "Ga", "Ga", "As", "As", "Ga", "As", "Ga", "As", "Ga", "As", "Ga", "As", "Ga", "As", "Ga", "As", "Ga", "As", "Ga", "As", "Ga", "As", "Ga", "As", "Ga", "As", "Ga", "As", "Ga", "As", "Ga", "As", "As", "As", "Ga", "Ga", "Ga", "Ga", "As", "As", "Y", "As", "As", "Y", "Y", "Y", "Y", "Ga", "Ga", "Ga", "Ga", "Y", "Y", "Y", "Y", "Ga", "Ga", "Ga", "Ga", "Y", "Y", "Y", "Y"], "cartesian_positions_angstrom": [[0.007, 3.318, -15.855], [0.004, 8.974, -15.841], [-2.008, 7.57, -15.036], [2.022, 7.562, -15.035], [-2.026, 4.774, -14.236], [2.034, 4.778, -14.212], [-0.002, 7.698, -12.57], [0.008, 2.02, -12.546], [-0.025, 4.872, -12.334], [0.018, 10.514, -12.229], [1.95, 7.682, -10.387], [-1.981, 7.601, -10.373], [1.154, 4.216, -10.327], [-1.936, 4.839, -10.28], [3.052, 5.578, -10.062], [-1.958, 8.455, -8.033], [2.009, 8.431, -8.025], [0.007, 10.016, -8.033], [-0.023, 4.235, -8.023], [0.0, 0.0, -6.015], [-2.005, 7.088, -6.015], [0.0, 5.671, -6.015], [2.005, 7.088, -6.015], [2.005, 2.835, -4.01], [0.0, 9.924, -4.01], [-2.005, 2.835, -4.01], [0.0, 4.253, -4.01], [-4.01, 5.671, -2.005], [-2.005, 7.088, -2.005], [0.0, 5.671, -2.005], [2.005, 7.088, -2.005], [2.005, 2.835, 0.0], [0.0, 9.924, 0.0], [-2.005, 2.835, 0.0], [0.0, 4.253, 0.0], [0.0, 0.0, 2.005], [-2.005, 7.088, 2.005], [0.0, 5.671, 2.005], [2.005, 7.088, 2.005], [-2.005, 8.506, 4.01], [0.0, 9.924, 4.01], [-2.005, 2.835, 4.01], [0.0, 4.253, 4.01], [0.0, 0.0, 6.015], [-2.005, 7.088, 6.015], [0.0, 5.671, 6.015], [2.005, 7.088, 6.015], [0.032, 9.921, 8.049], [-0.04, 4.253, 8.049], [-2.01, 8.498, 7.936], [2.003, 8.405, 8.101], [-0.144, 5.804, 9.994], [-3.875, 5.801, 9.998], [-2.012, 7.217, 10.137], [1.999, 7.226, 10.262], [1.999, 4.218, 10.606], [0.111, 10.278, 12.256], [-0.128, 4.608, 12.255], [-0.06, 1.787, 12.867], [0.04, 7.456, 12.869], [1.997, 4.719, 14.245], [-2.013, 4.735, 14.304], [-2.012, 7.62, 15.132], [1.998, 7.606, 15.138], [-0.002, 6.182, 15.908], [-0.014, 0.512, 15.909], [0.005, 3.34, 17.056], [-0.015, 9.01, 17.056], [1.996, 6.313, 18.162], [-2.013, 6.306, 18.158], [2.0, 3.516, 19.332], [-2.01, 3.517, 19.327], [-0.005, 7.708, 19.962], [-0.006, 2.038, 19.96], [-0.008, 4.914, 21.15], [-0.0, 10.583, 21.148], [2.001, 7.88, 22.25], [-2.013, 7.88, 22.236]]}, "structure_relaxed_in_r2scan": {"lattice_angstrom": [[4.01, 5.671, 0.0], [-4.01, 5.671, 0.0], [1.994, 1.737, 39.253]], "species": ["Ga", "Ga", "Ga", "Ga", "Y", "Y", "Y", "Y", "As", "As", "As", "As", "Ga", "Y", "Ga", "Ga", "Ga", "As", "As", "Ga", "As", "Ga", "As", "Ga", "As", "Ga", "As", "Ga", "As", "Ga", "As", "Ga", "As", "Ga", "As", "Ga", "As", "Ga", "As", "Ga", "As", "Ga", "As", "Ga", "As", "Ga", "As", "As", "As", "Ga", "Ga", "Ga", "Ga", "As", "As", "Y", "As", "As", "Y", "Y", "Y", "Y", "Ga", "Ga", "Ga", "Ga", "Y", "Y", "Y", "Y", "Ga", "Ga", "Ga", "Ga", "Y", "Y", "Y", "Y"], "cartesian_positions_angstrom": [[0.001, 3.304, -15.882], [0.007, 8.961, -15.853], [-2.014, 7.58, -15.03], [2.024, 7.574, -15.026], [-2.03, 4.776, -14.227], [2.03, 4.778, -14.226], [0.0, 7.707, -12.58], [-0.008, 2.024, -12.522], [0.001, 4.879, -12.338], [-0.012, 10.534, -12.224], [1.946, 7.695, -10.388], [-1.976, 7.635, -10.378], [1.121, 4.237, -10.31], [-1.937, 4.868, -10.296], [3.045, 5.566, -10.044], [-1.946, 8.453, -8.037], [2.012, 8.435, -8.036], [0.018, 10.002, -8.017], [-0.017, 4.228, -7.998], [0.0, 0.0, -6.015], [-2.005, 7.088, -6.015], [0.0, 5.671, -6.015], [2.005, 7.088, -6.015], [2.005, 2.835, -4.01], [0.0, 9.924, -4.01], [-2.005, 2.835, -4.01], [0.0, 4.253, -4.01], [-4.01, 5.671, -2.005], [-2.005, 7.088, -2.005], [0.0, 5.671, -2.005], [2.005, 7.088, -2.005], [2.005, 2.835, 0.0], [0.0, 9.924, 0.0], [-2.005, 2.835, 0.0], [0.0, 4.253, 0.0], [0.0, 0.0, 2.005], [-2.005, 7.088, 2.005], [0.0, 5.671, 2.005], [2.005, 7.088, 2.005], [-2.005, 8.506, 4.01], [0.0, 9.924, 4.01], [-2.005, 2.835, 4.01], [0.0, 4.253, 4.01], [0.0, 0.0, 6.015], [-2.005, 7.088, 6.015], [0.0, 5.671, 6.015], [2.005, 7.088, 6.015], [0.023, 9.931, 8.021], [-0.029, 4.261, 8.021], [-2.007, 8.495, 7.947], [2.002, 8.428, 8.11], [-0.12, 5.826, 9.974], [-3.899, 5.825, 9.975], [-2.01, 7.23, 10.134], [1.999, 7.305, 10.274], [2.0, 4.232, 10.612], [0.115, 10.281, 12.264], [-0.128, 4.61, 12.263], [-0.057, 1.801, 12.82], [0.043, 7.471, 12.821], [1.998, 4.738, 14.238], [-2.011, 4.749, 14.3], [-2.012, 7.623, 15.107], [1.998, 7.608, 15.13], [0.002, 6.208, 15.922], [-0.016, 0.538, 15.92], [-0.007, 3.357, 17.044], [-0.008, 9.028, 17.043], [2.0, 6.325, 18.125], [-2.014, 6.317, 18.12], [1.999, 3.515, 19.329], [-2.015, 3.521, 19.34], [-0.003, 7.709, 19.975], [-0.011, 2.039, 19.976], [-0.011, 4.91, 21.175], [-0.004, 10.58, 21.182], [2.0, 7.9, 22.26], [-2.013, 7.901, 22.231]]}}, {"contact_face": "(010)", "contact_strains_percent": [2.7, -5.9], "area_angstrom2": 68.2, "formula": "As39Ga53Y25", "electron_barrier_eV": 0.49, "hole_barrier_eV": 0.74, "interface_energy_J_per_m2": -0.52, "rough_electron_barriers_at_the_semiconductors_upper_and_lower_faces_from_the_field_in_its_middle_eV": [0.75, 0.23], "k_mesh": [6, 2, 1], "largest_force_eV_per_angstrom": 0.118, "relaxation_settled": true, "thickest_mixed_layer_angstrom": 3.4, "contact_atoms": 41, "contact_atoms_over_3.6_angstrom_from_the_semiconductors": 21, "structure_from_the_learned_potential": {"lattice_angstrom": [[0.0, 5.671, 0.0], [-12.029, 0.0, 0.0], [0.517, 1.11, 40.016]], "species": ["Ga", "Ga", "Ga", "Ga", "Y", "Y", "Y", "Y", "As", "Ga", "Ga", "As", "Y", "Ga", "As", "Y", "Y", "Ga", "Y", "As", "Ga", "As", "As", "Ga", "Ga", "As", "Ga", "Ga", "As", "As", "Ga", "As", "Ga", "As", "Ga", "As", "Ga", "As", "Ga", "As", "Ga", "As", "Ga", "As", "Ga", "As", "Ga", "As", "Ga", "As", "Ga", "As", "Ga", "As", "Ga", "As", "Ga", "As", "Ga", "As", "Ga", "As", "Ga", "As", "Ga", "As", "Ga", "As", "Ga", "As", "Ga", "As", "As", "As", "As", "Ga", "Ga", "Ga", "Ga", "As", "Ga", "As", "Y", "Ga", "As", "Ga", "Y", "Y", "As", "As", "Y", "As", "Y", "Y", "Y", "Y", "Y", "Ga", "Ga", "Ga", "Ga", "Ga", "Ga", "Ga", "Ga", "Y", "Y", "Y", "Y", "Y", "Y", "Y", "Y", "Ga", "Ga", "Ga", "Ga"], "cartesian_positions_angstrom": [[-4.539, 0.588, -16.442], [-10.544, 0.588, -16.331], [-1.548, 3.447, -16.321], [-7.573, 3.283, -16.106], [-7.533, 0.428, -15.412], [-4.579, 3.502, -15.306], [-10.588, 3.46, -15.229], [-1.554, 0.599, -15.207], [-4.966, 0.959, -13.982], [-10.147, 0.908, -13.886], [-1.842, 3.365, -13.876], [-11.936, 4.93, -12.977], [-7.543, 2.357, -12.54], [-5.455, 4.679, -12.53], [-8.079, 5.113, -12.423], [-0.109, 2.005, -11.937], [-3.741, 2.508, -11.815], [-1.458, 4.472, -10.715], [-10.333, 4.675, -10.516], [-9.839, 1.84, -10.242], [-4.154, 5.375, -10.254], [-5.88, 1.704, -10.07], [-2.036, 1.161, -10.036], [-7.769, 0.301, -10.023], [-1.967, 2.745, -8.029], [-0.005, 4.294, -8.126], [-10.068, 2.829, -7.969], [-6.009, 2.907, -7.961], [-8.04, 4.354, -8.076], [-3.987, 4.244, -8.046], [0.0, 0.0, -6.015], [-2.005, 1.418, -6.015], [-8.019, 0.0, -6.015], [-10.024, 1.418, -6.015], [-4.01, 0.0, -6.015], [-6.015, 1.418, -6.015], [-10.024, 2.835, -4.01], [0.0, 4.253, -4.01], [-6.015, 2.835, -4.01], [-8.019, 4.253, -4.01], [-2.005, 2.835, -4.01], [-4.01, 4.253, -4.01], [-8.019, 0.0, -2.005], [-10.024, 1.418, -2.005], [-4.01, 0.0, -2.005], [-6.015, 1.418, -2.005], [0.0, 0.0, -2.005], [-2.005, 1.418, -2.005], [-6.015, 2.835, 0.0], [-8.019, 4.253, 0.0], [-2.005, 2.835, 0.0], [-4.01, 4.253, 0.0], [-10.024, 2.835, 0.0], [-12.029, 4.253, 0.0], [-4.01, 0.0, 2.005], [-6.015, 1.418, 2.005], [0.0, 0.0, 2.005], [-2.005, 1.418, 2.005], [-8.019, 0.0, 2.005], [-10.024, 1.418, 2.005], [-2.005, 2.835, 4.01], [-4.01, 4.253, 4.01], [-10.024, 2.835, 4.01], [-12.029, 4.253, 4.01], [-6.015, 2.835, 4.01], [-8.019, 4.253, 4.01], [0.0, 0.0, 6.015], [-2.005, 1.418, 6.015], [-8.019, 0.0, 6.015], [-10.024, 1.418, 6.015], [-4.01, 0.0, 6.015], [-6.015, 1.418, 6.015], [-12.015, 4.344, 7.936], [-8.034, 4.13, 7.972], [-3.979, 4.301, 8.095], [-1.953, 2.888, 7.94], [-5.959, 2.786, 8.066], [-10.142, 2.809, 8.102], [-7.94, 5.623, 9.847], [-6.06, 1.45, 10.177], [-4.096, 5.511, 10.386], [-1.538, 1.901, 10.249], [-1.018, 4.778, 10.483], [-10.885, 2.238, 10.46], [-10.089, 5.602, 10.952], [-10.099, 1.584, 12.877], [-6.934, 1.71, 12.973], [-1.199, 1.841, 13.14], [-6.998, 4.533, 13.167], [-1.062, 4.662, 13.299], [-4.072, 4.588, 13.352], [-4.068, 1.762, 13.344], [-10.011, 4.349, 13.415], [-10.067, 1.617, 15.889], [-7.032, 4.514, 15.985], [-1.038, 4.526, 16.067], [-4.044, 1.706, 16.107], [-10.049, 4.471, 16.688], [-4.045, 4.541, 16.763], [-1.027, 1.691, 16.753], [-7.059, 1.678, 16.757], [-11.538, 3.077, 18.335], [-8.574, 0.259, 18.31], [-5.575, 3.119, 18.369], [-2.526, 0.278, 18.381], [-11.538, 0.251, 19.1], [-8.583, 3.088, 19.093], [-5.554, 0.274, 19.132], [-2.539, 3.117, 19.131], [-11.548, 3.108, 21.501], [-8.549, 0.223, 21.497], [-5.592, 3.106, 21.472], [-2.51, 0.301, 21.466], [-11.55, 0.278, 22.263], [-8.529, 3.085, 22.24], [-5.586, 0.229, 22.261], [-2.526, 3.156, 22.251]]}, "structure_relaxed_in_r2scan": {"lattice_angstrom": [[0.0, 5.671, 0.0], [-12.029, 0.0, 0.0], [0.533, 1.134, 39.969]], "species": ["Ga", "Ga", "Ga", "Ga", "Y", "Y", "Y", "Y", "As", "Ga", "Ga", "As", "Y", "Ga", "As", "Y", "Y", "Ga", "Y", "As", "Ga", "As", "As", "Ga", "Ga", "As", "Ga", "Ga", "As", "As", "Ga", "As", "Ga", "As", "Ga", "As", "Ga", "As", "Ga", "As", "Ga", "As", "Ga", "As", "Ga", "As", "Ga", "As", "Ga", "As", "Ga", "As", "Ga", "As", "Ga", "As", "Ga", "As", "Ga", "As", "Ga", "As", "Ga", "As", "Ga", "As", "Ga", "As", "Ga", "As", "Ga", "As", "As", "As", "As", "Ga", "Ga", "Ga", "Ga", "As", "Ga", "As", "Y", "Ga", "As", "Ga", "Y", "Y", "As", "As", "Y", "As", "Y", "Y", "Y", "Y", "Y", "Ga", "Ga", "Ga", "Ga", "Ga", "Ga", "Ga", "Ga", "Y", "Y", "Y", "Y", "Y", "Y", "Y", "Y", "Ga", "Ga", "Ga", "Ga"], "cartesian_positions_angstrom": [[-4.561, 0.598, -16.393], [-10.562, 0.551, -16.348], [-1.555, 3.423, -16.311], [-7.624, 3.28, -16.1], [-7.554, 0.4, -15.341], [-4.623, 3.502, -15.289], [-10.648, 3.435, -15.249], [-1.565, 0.61, -15.168], [-4.975, 0.978, -13.922], [-10.298, 0.896, -13.922], [-1.87, 3.431, -13.863], [-11.929, 4.904, -12.934], [-7.51, 2.379, -12.526], [-5.409, 4.676, -12.516], [-7.962, 5.134, -12.38], [-0.099, 2.011, -11.946], [-3.718, 2.477, -11.813], [-1.401, 4.394, -10.59], [-10.312, 4.667, -10.546], [-9.86, 1.846, -10.226], [-4.123, 5.372, -10.222], [-5.862, 1.681, -10.058], [-1.992, 1.122, -10.015], [-7.806, 0.354, -9.98], [-1.96, 2.724, -8.053], [-0.006, 4.296, -8.104], [-10.06, 2.843, -7.969], [-6.003, 2.905, -7.967], [-8.04, 4.351, -8.076], [-3.98, 4.241, -8.018], [0.0, 0.0, -6.015], [-2.005, 1.418, -6.015], [-8.019, 0.0, -6.015], [-10.024, 1.418, -6.015], [-4.01, 0.0, -6.015], [-6.015, 1.418, -6.015], [-10.024, 2.835, -4.01], [0.0, 4.253, -4.01], [-6.015, 2.835, -4.01], [-8.019, 4.253, -4.01], [-2.005, 2.835, -4.01], [-4.01, 4.253, -4.01], [-8.019, 0.0, -2.005], [-10.024, 1.418, -2.005], [-4.01, 0.0, -2.005], [-6.015, 1.418, -2.005], [0.0, 0.0, -2.005], [-2.005, 1.418, -2.005], [-6.015, 2.835, 0.0], [-8.019, 4.253, 0.0], [-2.005, 2.835, 0.0], [-4.01, 4.253, 0.0], [-10.024, 2.835, 0.0], [-12.029, 4.253, 0.0], [-4.01, 0.0, 2.005], [-6.015, 1.418, 2.005], [0.0, 0.0, 2.005], [-2.005, 1.418, 2.005], [-8.019, 0.0, 2.005], [-10.024, 1.418, 2.005], [-2.005, 2.835, 4.01], [-4.01, 4.253, 4.01], [-10.024, 2.835, 4.01], [-12.029, 4.253, 4.01], [-6.015, 2.835, 4.01], [-8.019, 4.253, 4.01], [0.0, 0.0, 6.015], [-2.005, 1.418, 6.015], [-8.019, 0.0, 6.015], [-10.024, 1.418, 6.015], [-4.01, 0.0, 6.015], [-6.015, 1.418, 6.015], [-11.977, 4.336, 7.933], [-8.035, 4.136, 7.931], [-3.972, 4.292, 8.11], [-1.91, 2.877, 7.955], [-5.98, 2.775, 8.08], [-10.104, 2.788, 8.114], [-8.087, 5.621, 9.811], [-6.22, 1.442, 10.173], [-4.324, 5.459, 10.408], [-1.389, 1.947, 10.287], [-1.175, 4.812, 10.403], [-10.791, 2.277, 10.48], [-10.244, 5.513, 10.915], [-10.028, 1.526, 12.82], [-6.888, 1.738, 13.052], [-1.144, 1.812, 13.189], [-6.961, 4.553, 13.135], [-1.072, 4.64, 13.244], [-4.043, 4.598, 13.375], [-4.031, 1.778, 13.295], [-9.998, 4.284, 13.39], [-10.044, 1.621, 15.889], [-7.018, 4.536, 15.965], [-1.026, 4.532, 16.029], [-4.034, 1.717, 16.073], [-10.037, 4.474, 16.673], [-4.034, 4.551, 16.762], [-1.017, 1.699, 16.744], [-7.046, 1.694, 16.744], [-11.533, 3.084, 18.312], [-8.557, 0.27, 18.298], [-5.554, 3.128, 18.344], [-2.52, 0.277, 18.364], [-11.53, 0.252, 19.073], [-8.561, 3.099, 19.089], [-5.539, 0.29, 19.137], [-2.536, 3.114, 19.113], [-11.551, 3.098, 21.464], [-8.532, 0.21, 21.45], [-5.596, 3.111, 21.435], [-2.504, 0.335, 21.44], [-11.552, 0.258, 22.206], [-8.504, 3.059, 22.201], [-5.558, 0.239, 22.225], [-2.538, 3.188, 22.239]]}}], "notes_on_the_results": {"notes": ["at electron barriers under 0.23 eV the Fermi level is inside r²SCAN's own conduction band, whose electrons may hold the barrier up", "in all of its cells the two crystals have mixed, so the interface isn't abrupt: the barrier there is that of the mixed layer found, and not of the contact's own crystal and face, and the interface energy includes the heat of that reaction, as far as this thin cell and short search let it go", "the search could add or remove atoms at the chemical potentials given, as if from a reservoir, and the interface energy includes what that gained; had the two crystals been their only source, with pure elements left over, the same cells would give 0.13 J/m², or less if those elements reacted in turn", "the calculated gap is 0.2 to 0.4 eV narrower than the measured one"]}, "run_times": ["structure search with the learned potential PET-MAD, 7 runs (78 to 164 atoms): 320 to 623 s each on 16 vCPUs (AMD EPYC, Intel Xeon).", "r²SCAN relaxation in our DFT code, 2 runs (78 to 117 atoms): 62 to 159 s each on 16 vCPUs (AMD EPYC).", "r²SCAN single point in our DFT code (78 atoms): 234 s on 16 vCPUs (AMD EPYC).", "r²SCAN single point in our DFT code (117 atoms): 136 s on 16 vCPUs (AMD EPYC)."]}